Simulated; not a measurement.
{"formula": "Cu2GeS3", "space_group": "Cc", "property": "core-level binding energy in X-ray photoemission", "of": {"line": "S 2p3/2"}, "method": {"name": "HSE06 without the valence electrons' spin–orbit coupling, with a core electron taken out of one atom in a supercell of 36 atoms, and the valence electrons relaxed (ΔSCF)", "program": "dft", "known_error": "In our tests without moments, this calculation in HSE06 missed 25 measured lines of B to Ti by 0.45 eV on average, mostly on the low side."}, "notes": ["The hole leaves the supercell charged. The DFT code adds 0.20 eV for its periodic images, with the electrons' permittivity of 10.7 to 12.4 that it gives in r²SCAN.", "Counted from the valence band's top, an energy tells as much of that top as of the atom's charge, and a spectrum that is counted from the Fermi level would lie higher.", "The sites of S are numbered as the structure lists them, and a value without a site is the mean over its atoms.", "The energies are the calculation's own, with no measured line to set their scale. In the supercell, the DFT code's search for a lower state of the electrons was off. Satellites, vibrations and surfaces are left out.", "The remaining notes are on the crystal's structure and ground state.", "r²SCAN puts Cu's and Ag's filled d levels too high, so such a compound's gap is typically 0.6 to 1.1 eV too narrow, and can close."], "values": {"binding_energy_from_the_valence_band_top_eV": 161.74, "binding_energy_from_the_valence_band_top_by_site_eV": {"S1": 162.17, "S2": 161.51, "S3": 161.53}, "counted_from": "the valence band's top"}, "structure": {"cell": {"a": 6.423, "b": 11.211, "c": 6.443, "beta": 109.05}, "sites": [["Cu", "4a", 0, 0.0848, 0], ["Cu", "4a", 0.0043, 0.2521, 0.4993], ["Ge", "4a", 0.02, 0.4126, 0.0186], ["S", "4a", 0.3796, 0.0824, 0.1328], ["S", "4a", 0.3807, 0.2471, 0.6259], ["S", "4a", 0.384, 0.4155, 0.1243]], "relaxed_in": "r²SCAN", "starting_structure": "a calculated one from the Materials Project"}, "ground_state": {"method": "r²SCAN", "program": "dft", "energy_above_hull_meV_per_atom": 9, "magnetic_order": "none"}, "notes_on_the_results": {"notes": ["The same calculation in plain r²SCAN gives a mean of 164.30 eV. Part of that difference is the core's own, and alike in all of the element's crystals."]}, "run_times": {"this_property": ["HSE06 single point (12 atoms, 36 k-points): 20 s on 16 vCPUs (AMD EPYC).", "r²SCAN DFPT permittivity and Born charges with their ground state (12 atoms, 180 k-points, 180-point k-mesh for the density and further k-points of its own for the field's response): 88 s on 16 vCPUs (AMD EPYC).", "pydefect, image-charge correction: 1 s on 4 vCPUs (AMD EPYC).", "HSE06 ΔSCF core-level binding energy from a ground state and a spin-polarised core-hole run, 3 runs (36 atoms, 12 k-points): 9.4 to 16 min each on 32 vCPUs (AMD EPYC), summing to 37 min.", "r²SCAN single point (12 atoms, 36 k-points): 18 s on 4 vCPUs (Intel Xeon).", "r²SCAN ΔSCF core-level binding energy from a ground state and a spin-polarised core-hole run, 3 runs (36 atoms, 12 k-points): 58 s to 1.7 min each on 16 vCPUs, summing to 4.0 min.", "Together these used 21 vCPU-hours."]}}